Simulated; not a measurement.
{"formula": "Y5PtAg2", "space_group": "Pbam", "property": "electric field gradients and quadrupole couplings", "method": {"name": "r²SCAN", "program": "dft", "known_error": "These runs use's own PAW data, which differ from the ground state's."}, "notes": ["The gradients are for atoms at rest. Vzz is the tensor's principal value of largest size. A site's number counts its element's sites in the structure's order.", "Spin–orbit coupling is left out, which can move the gradients at and beside Pt. In our tests it moved some heavy elements' by next to nothing, and Bi's in Bi₂Se₃ by over half.", "We haven't compared a gradient at Pt with measurement, so the known error doesn't cover it."], "caution": "Some of these results are doubtful; see the notes after them.", "values": {"sites": {"Y1": {"Vzz_1e21_V_per_m2": 4.28, "asymmetry": 0.54}, "Y2": {"Vzz_1e21_V_per_m2": -2.93, "asymmetry": 0.92}, "Y3": {"Vzz_1e21_V_per_m2": -3.74, "asymmetry": 0.55}, "Pt": {"Vzz_1e21_V_per_m2": 39.2, "asymmetry": 0.16, "Vzz_axis": "towards a neighbouring Y"}, "Ag": {"Vzz_1e21_V_per_m2": 10.2, "asymmetry": 0.82}}}, "structure": {"cell": {"a": 6.919, "b": 11.996, "c": 4.974}, "sites": [["Y", "2a", 0, 0, 0], ["Y", "4g", 0.1526, 0.291, 0], ["Y", "4h", 0.1738, 0.5922, 0.5], ["Pt", "2c", 0, 0.5, 0], ["Ag", "4h", 0.0832, 0.8456, 0.5]], "relaxed_in": "r²SCAN", "starting_structure": "a calculated one from the Alexandria database"}, "ground_state": {"method": "r²SCAN", "program": "dft", "energy_above_hull_meV_per_atom": 43, "magnetic_order": "none"}, "notes_on_the_results": {"notes": ["By Löwdin's projections in the DFT code, Pt's d orbitals hold 8.94 electrons, and dxy + dx²−y² − (dxz + dyz)/2 − dz² is +0.06, with z along the axis of Vzz. These counts move charge from anions to cations, so they compare only between sites with like neighbours, and to about 0.03 electron. A positive imbalance makes Vzz more positive, but uneven p orbitals, which aren't counted, often outweigh it.", "The gradient at Pt is what is left of large parts that cancel.", "At Y1, Y2, Y3 and Ag, a coarser mesh of k-points may change the gradient by up to a quarter, or by 0.04 × 10²¹ V/m² where it is small.", "Where the asymmetry is near 1, Vzz's sign and axis say little."]}, "run_times": {"this_property": ["r²SCAN single point with electric field gradients (16 atoms, 448 k-points): 9.9 min on 4 vCPUs (Intel Xeon).", "r²SCAN single point with electric field gradients on a coarser k-mesh as a check (16 atoms, 210 k-points): 77 s on 4 vCPUs (Intel Xeon).", "r²SCAN single point (16 atoms, 210 k-points): 33 s on 16 vCPUs (Intel Xeon).", "Together these used 54 vCPU-minutes."]}}